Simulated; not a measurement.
{"formula": "PtP2", "space_group": "Pnnm", "property": "lattice thermal conductivity", "of": {"temperature_K": 300}, "method": {"name": "the phonons' Boltzmann equation with three-phonon, four-phonon and isotope scattering, and wave-like tunnelling between branches, on forces from r²SCAN", "program": "The DFT code, phono3py 4.13 and FourPhonon 1.3, with our own scripts for the force constants", "known_error": "In our test of r²SCAN near 300 K on 44 crystals that are bonded in three dimensions, it lay typically 13% above single crystals' measured values and 50% above polycrystals', and one in ten was off by a factor of 2."}, "notes": ["The conductivity is a mean over directions, for the perfect lattice as it is at 0 K, whether or not that survives to this temperature.", "The force constants were fitted to the forces in 156 randomly displaced supercells, with Born charges found by perturbation theory with r²SCAN.", "The strongest bonds set the cubic forces' share, which says little of a loosely held atom.", "The carriers' medians are weighted by the heat that each mode carries, and that of the free path needn't be the product of the other two. These medians follow whichever modes still carry the heat, so more scattering can raise them.", "Branches are counted from the lowest at each wavevector.", "The phonons' mesh has 2,145 wavevectors, and a listed mode's share of the heat is that of all its equivalent wavevectors together. The modes nearest Γ also stand for the longer waves that the mesh misses, so their shares, and those of the lowest frequencies, depend on the mesh.", "The grains' walls are taken to scatter every phonon. The values by axis within one grain include tunnelling.", "Wavevectors q are in the reciprocal axes of the conventional cell.", "The values leave out spin–orbit coupling."], "caution": "The crystal's structure or ground state is in some doubt; see the notes after the results.", "structure": {"cell": {"a": 4.542, "b": 5.733, "c": 3.701}, "sites": [["Pt", "2a", 0, 0, 0], ["P", "4g", 0.1938, 0.386, 0]], "relaxed_in": "r²SCAN", "starting_structure": "a calculated one from the Alexandria database"}, "values": {"conductivity_W_per_m_K": 77, "conductivity_by_axis_W_per_m_K": {"a": 66, "b": 72, "c": 94}, "isotopically_pure_conductivity_W_per_m_K": 80, "conductivity_in_100_nm_grains_W_per_m_K": 25, "conductivity_by_axis_within_one_100_nm_grain_W_per_m_K": {"a": 20, "b": 22, "c": 31}, "frequency_below_which_heat_is_carried_in_100_nm_grains_cm-1": {"50%": 119, "90%": 285}, "percent_of_heat_by_the_lowest_three_branches_in_100_nm_grains": 68, "lattice_thermal_diffusivity_mm2_per_s": 36, "isochoric_heat_capacity_MJ_per_m3_K": 2.14, "heat_carriers": {"median_free_path_nm": 270, "median_speed_km_per_s": 3.1, "median_lifetime_ps": 76, "percent_of_heat_capacity_that_carries_half_the_heat": 2.4}, "frequency_below_which_heat_is_carried_cm-1": {"50%": 87, "90%": 145}, "percent_of_heat_by_frequency_cm-1": {"0 to 20": 2, "20 to 40": 12, "40 to 60": 12, "60 to 80": 17, "80 to 100": 16, "100 to 120": 14, "120 to 140": 13, "140 to 160": 7, "160 to 180": 1, "over 180": 5}, "percent_of_heat_by_branch": {"1": 38, "2": 21, "3": 26, "4": 6, "5": 3, "6": 1, "7 to 18": 5}, "modes_that_carry_the_most_heat": [{"branch": 3, "at": "q = (1/13, 0, 0)", "equivalent_wavevectors": 2, "frequency_cm-1": 32, "speed_km_per_s": 5.5, "lifetime_ps": 750, "percent_of_heat": 2.2}, {"branch": 1, "at": "q = (1/13, 1/11, 1/15)", "equivalent_wavevectors": 8, "frequency_cm-1": 29, "speed_km_per_s": 3.2, "lifetime_ps": 470, "percent_of_heat": 1.5}, {"branch": 1, "at": "q = (1/13, 0, 1/15)", "equivalent_wavevectors": 4, "frequency_cm-1": 24, "speed_km_per_s": 2.9, "lifetime_ps": 980, "percent_of_heat": 1.5}, {"branch": 3, "at": "q = (0, 0, 1/15)", "equivalent_wavevectors": 2, "frequency_cm-1": 37, "speed_km_per_s": 6.0, "lifetime_ps": 360, "percent_of_heat": 1.4}, {"branch": 3, "at": "q = (0, 1/11, 1/15)", "equivalent_wavevectors": 4, "frequency_cm-1": 46, "speed_km_per_s": 5.6, "lifetime_ps": 240, "percent_of_heat": 1.3}, {"branch": 1, "at": "q = (0, 1/11, 0)", "equivalent_wavevectors": 2, "frequency_cm-1": 16, "speed_km_per_s": 3.0, "lifetime_ps": 1500, "percent_of_heat": 1.2}, {"branch": 3, "at": "q = (1/13, 1/11, 1/15)", "equivalent_wavevectors": 8, "frequency_cm-1": 60, "speed_km_per_s": 5.8, "lifetime_ps": 100, "percent_of_heat": 1.0}, {"branch": 1, "at": "q = (0, 0, 1/15)", "equivalent_wavevectors": 2, "frequency_cm-1": 18, "speed_km_per_s": 3.0, "lifetime_ps": 910, "percent_of_heat": 0.9}], "heat_capacity_weighted_anharmonic_linewidth_percent_of_frequency": 0.18, "cubic_forces_at_classical_thermal_displacements_percent_of_harmonic": 10, "four_phonon_percent_of_heat_carrying_phonons_scattering": 3, "tunnelling_percent_of_conductivity": 0}, "measured": ["Measured on PtP2 (Pa-3): thermal conductivity 0.26 W/(cm K) (polycrystal, 300 K, hot-pressed).", "Measured on PtP2 (Pa-3): thermal conductivity 0.26 W/(cm K), or 26 W/(m K) (polycrystal, 300 K, hot-pressed sample).", "Measured on PtP2 (Pa-3): thermal conductivity 0.26 W/(cm K) (polycrystal, 300 K, hot-pressed sample)."], "ground_state": {"method": "r²SCAN", "program": "dft", "energy_above_hull_meV_per_atom": 40, "magnetic_order": "none"}, "notes_on_the_results": {"notes": ["The conductivity would be 3% higher without four-phonon scattering, and 3% lower in the relaxation-time approximation.", "Our own correction for the longest sound waves, which phono3py's mesh samples poorly, gives 7% of the conductivity.", "By the fitted force constants, the lowest optical mode at Γ is 121 cm⁻¹, moving the atoms mostly along c, with 92% of its kinetic energy on Pt; and the lowest mode of the waves that double the cell, at q = (0, 1/2, 0), is 85 cm⁻¹, moving the atoms mostly along c, with 82% of its kinetic energy on Pt and 18% on P. A mode can be low because its atoms are heavy, so these shares needn't show which atom is held most loosely.", "A separate calculation of its harmonic spectrum, by frozen waves, found no imaginary mode at its own wavevectors.", "The remaining notes are on the crystal's structure and ground state.", "The crystal lies 40 meV per atom above another structure of this formula, a measured one (COD 9015002) in space group Pa-3.", "In r²SCAN, a gap as narrow as this crystal's is often half the real one, or less."]}, "run_times": {"this_property": ["Drawing of randomly displaced supercells: 1 s on 4 vCPUs (Intel Xeon).", "r²SCAN single point, 160 runs: from 5 s (18 atoms, 60 k-points) to 28 s (30 atoms, 70 k-points) on 16 vCPUs, summing to 32 min.", "r²SCAN DFPT permittivity and Born charges with their ground state (6 atoms, 240 k-points, 960-point k-mesh for the density and further k-points of its own for the field's response): 39 s on 16 vCPUs (AMD EPYC).", "phono3py and FourPhonon, phonon Boltzmann transport with three-phonon scattering and randomly sampled four-phonon processes, after a fit of force constants to given forces (6 atoms, 2,145 three-phonon q-points): 3.9 min on 16 vCPUs (AMD EPYC).", "Together these used 9.8 vCPU-hours."]}}